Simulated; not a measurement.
{"formula": "ZnSnO3", "space_group": "R-3", "property": "core-level binding energy in X-ray photoemission", "of": {"line": "Zn 2p3/2"}, "method": {"name": "HSE06 without the valence electrons' spin–orbit coupling, with a core electron taken out of one atom in a supercell of 80 atoms, and the valence electrons relaxed (ΔSCF)", "program": "dft", "known_error": "In our tests without moments, this calculation in HSE06 put 15 measured lines of elements past Ti too low by 0.4 to 2.8 eV, so only differences between one element's crystals should be set against measurements."}, "notes": ["The hole leaves the supercell charged. The DFT code adds 0.50 eV for its periodic images, with the electrons' permittivity of 4.1 to 4.4 that it gives in r²SCAN.", "Counted from the valence band's top, an energy tells as much of that top as of the atom's charge, and a spectrum that is counted from the Fermi level would lie higher.", "The energies are the calculation's own, with no measured line to set their scale. In the supercell, the DFT code's search for a lower state of the electrons was off. Satellites, vibrations and surfaces are left out.", "The remaining notes are on the crystal's structure and ground state.", "A real form can lie above another if it is made at high pressure or temperature. DFT can also misrank two forms, as r²SCAN puts rutile above anatase, and hcp Co above bcc.", "The gap of an oxide of Zn, Cd, In or tetravalent Sn in r²SCAN is often half the real one."], "caution": "The crystal's structure or ground state is in some doubt; see the notes after the results.", "structure": {"cell": {"a": 5.3, "c": 14.058}, "sites": [["Zn", "6c", 0, 0, 0.1351], ["Sn", "6c", 0, 0, 0.3503], ["O", "18f", 0.0074, 0.3061, 0.2519]], "relaxed_in": "r²SCAN", "starting_structure": "a calculated one from the Materials Project"}, "values": {"binding_energy_from_the_valence_band_top_eV": 1016.0, "counted_from": "the valence band's top"}, "ground_state": {"method": "r²SCAN", "program": "dft", "energy_above_hull_meV_per_atom": 55, "magnetic_order": "none"}, "notes_on_the_results": {"notes": ["The same calculation in plain r²SCAN gives 1022.13 eV. Part of that difference is the core's own, and alike in all of the element's crystals.", "The remaining notes are on the crystal's structure and ground state.", "Another structure of this formula, one from the Materials Project in space group R3c, lies 23 meV per atom below the crystal."]}, "run_times": {"this_property": ["HSE06 single point (10 atoms, 72 k-points): 13 s on 16 vCPUs (AMD EPYC).", "r²SCAN DFPT permittivity and Born charges with their ground state (10 atoms, 196 k-points, further k-points of its own for the field's response): 27 s on 16 vCPUs (AMD EPYC).", "pydefect, image-charge correction: 2 s on 4 vCPUs (Intel Xeon).", "HSE06 ΔSCF core-level binding energy from a ground state and a spin-polarised core-hole run (80 atoms, 9 k-points): 30 min on 16 vCPUs (AMD EPYC).", "r²SCAN single point (10 atoms, 72 k-points): 11 s on 4 vCPUs (AMD EPYC).", "r²SCAN ΔSCF core-level binding energy from a ground state and a spin-polarised core-hole run (80 atoms, 9 k-points): 83 s on 16 vCPUs (AMD EPYC).", "Together these used 8.5 vCPU-hours."]}}